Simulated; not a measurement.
{"formula": "PtO2", "space_group": "Pa-3", "property": "band gap", "method": {"name": "HSE06, without phonons or spin–orbit coupling, but for the values that name the coupling", "program": "dft", "known_error": "We have no test on such crystals, and in our tests on nine compounds of Pd, Pt or Ir without moments, none an oxide, fluoride or chloride, HSE06 missed the measured gap by 0.3 eV on average, either way."}, "notes": ["The change that spin–orbit coupling makes to the gap is from HSE06 made self-consistent with it.", "The remaining notes are on the crystal's structure and ground state.", "A real form can lie above another if it is made at high pressure or temperature. DFT can also misrank two forms, as r²SCAN puts rutile above anatase, and hcp Co above bcc."], "structure": {"cell": {"a": 4.919}, "sites": [["Pt", "4a", 0, 0, 0], ["O", "8c", 0.3443, 0.3443, 0.3443]], "relaxed_in": "r²SCAN", "starting_structure": "a calculated one from the Materials Project"}, "values": {"band_gap_eV": 1.25, "gap_type": "indirect", "valence_top_at": "R", "conduction_bottom_at": "Γ", "least_direct_gap_eV": 1.59, "least_direct_gap_at": "Γ", "band_gap_with_spin_orbit_eV": 1.05, "least_direct_gap_with_spin_orbit_eV": 1.58}, "measured": ["Measured on PtO2 (P-3m1): band gap 1.3 eV (film, optical).", "Measured on PtO2 (P-3m1): band gap 1.8 eV (nanostructure, quoted from Jin et al.)."], "ground_state": {"method": "r²SCAN", "program": "dft", "energy_above_hull_meV_per_atom": 54, "band_gap_eV": 0.08, "band_gap_with_spin_orbit_eV": 0.0, "magnetic_order": "none"}, "notes_on_the_results": {"notes": ["The remaining notes are on the crystal's structure and ground state.", "The crystal lies 54 meV per atom above another structure of this formula, a measured one (COD 1530633) in space group Pnnm."]}, "run_times": {"this_property": ["HSE06 single point with band energies (12 atoms, 128 k-points, bands at 3 k-points): 20 s on 16 vCPUs (AMD EPYC).", "HSE06 single point (12 atoms, 32 k-points): 6 s on 16 vCPUs (AMD EPYC).", "HSE06+SOC single point (12 atoms, 32 k-points): 37 s on 16 vCPUs (AMD EPYC).", "Together these used 17 vCPU-minutes."]}}